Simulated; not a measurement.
{"series": "A molecule parts over two of the surface's atoms (the etchant: HCl; the surface: hydroxylated α-Al₂O₃(0001), with 15.3 bridging OH per nm²; the atoms to which its halves are drawn: Al and OH)", "what_changes": "the proton's relay", "about": "These values are gathered from the members' own records, and the series may have further members that aren't given here. A pair of members is compared in the methods that have both. The methods disagree on it if two put it in opposite orders, each by more than any stated margin, and it's otherwise too close to tell if one is within that margin. Signs are counted likewise. A percentage is null where the mean size is within the margin. Agreement between methods doesn't show that they're right.", "quantities": [{"quantity": "the adsorption energy, in eV", "methods_and_checks": ["Plane-wave PAW DFT on slabs in the DFT code, with no zero-point terms. A learned potential proposed the structures, r²SCAN+rVV10 converged them, and any other method is a single point on those. This sort of step hasn't been checked against measurements. Where 17 saddles from the same search were set against experiments, mostly for small molecules on silicon and metals, r²SCAN+rVV10's energy from the gas was off by 0.38 eV on average (70% of their mean size), and too low in 16. RPBE has no dispersion term, so can put a state that dispersion binds, as it does a large adsorbed molecule, far too high. The methods' agreement is therefore also counted without it."], "members": [{"member": "H₂O", "note": "Its own record lists a doubt. Its path starts with one bond already parted, for which no saddle was located. In its adsorbed complex a proton is shared or has passed to a base.", "rev-vdW-DF2": -1.54, "RPBE": -0.81, "ωB97M-V": -1.52}, {"member": "none", "r²SCAN+rVV10": -0.5, "HSE06-D3(BJ)": -0.51, "rev-vdW-DF2": -0.45, "RPBE": -0.06, "ωB97M-V": -0.38}]}, {"quantity": "the reaction energy, in eV", "methods_and_checks": ["Plane-wave PAW DFT on slabs in the DFT code, with no zero-point terms. A learned potential proposed the structures, r²SCAN+rVV10 converged them, and any other method is a single point on those. This sort of step hasn't been checked against measurements. Where 17 saddles from the same search were set against experiments, mostly for small molecules on silicon and metals, r²SCAN+rVV10's energy from the gas was off by 0.38 eV on average (70% of their mean size), and too low in 16. RPBE has no dispersion term, so can put a state that dispersion binds, as it does a large adsorbed molecule, far too high. The methods' agreement is therefore also counted without it. A relay comes back unchanged, so it can't change this energy. Any differences here only show which forms of the surface and the product each case's search found."], "members": [{"member": "H₂O", "note": "Its own record lists a doubt. In its adsorbed complex a proton is shared or has passed to a base.", "r²SCAN+rVV10": 0.36, "HSE06-D3(BJ)": 0.19, "rev-vdW-DF2": 0.32, "RPBE": 0.34, "ωB97M-V": 0.32}, {"member": "none", "r²SCAN+rVV10": 0.36, "HSE06-D3(BJ)": 0.19, "rev-vdW-DF2": 0.32, "RPBE": 0.34, "ωB97M-V": 0.32}], "agreement": {"margin": 0.03, "all methods but RPBE": {"on_each_member's_sign": {"agree": 2, "disagree": 0}, "on_each_pair's_order": {"agree": 0, "disagree": 0, "too_close_to_tell": 1}}, "all methods": {"on_each_member's_sign": {"agree": 2, "disagree": 0}, "on_each_pair's_order": {"agree": 0, "disagree": 0, "too_close_to_tell": 1}}, "HSE06-D3(BJ) against r²SCAN+rVV10": {"on_each_member's_sign": {"agree": 2, "disagree": 0}, "on_each_pair's_order": {"agree": 0, "disagree": 0, "too_close_to_tell": 1}, "mean_difference": -0.17, "mean_absolute_difference_as_percent_of_the_mean_size": 47.2, "mean_absolute_difference_in_changes_between_members_as_percent_of_their_mean_size": null}, "rev-vdW-DF2 against r²SCAN+rVV10": {"on_each_member's_sign": {"agree": 2, "disagree": 0}, "on_each_pair's_order": {"agree": 0, "disagree": 0, "too_close_to_tell": 1}, "mean_difference": -0.04, "mean_absolute_difference_as_percent_of_the_mean_size": 11.1, "mean_absolute_difference_in_changes_between_members_as_percent_of_their_mean_size": null}, "ωB97M-V against r²SCAN+rVV10": {"on_each_member's_sign": {"agree": 2, "disagree": 0}, "on_each_pair's_order": {"agree": 0, "disagree": 0, "too_close_to_tell": 1}, "mean_difference": -0.04, "mean_absolute_difference_as_percent_of_the_mean_size": 11.1, "mean_absolute_difference_in_changes_between_members_as_percent_of_their_mean_size": null}, "RPBE against r²SCAN+rVV10": {"on_each_member's_sign": {"agree": 2, "disagree": 0}, "on_each_pair's_order": {"agree": 0, "disagree": 0, "too_close_to_tell": 1}, "mean_difference": -0.02, "mean_absolute_difference_as_percent_of_the_mean_size": 5.6, "mean_absolute_difference_in_changes_between_members_as_percent_of_their_mean_size": null}}}]}